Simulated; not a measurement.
{"formula": "Rh2PtZn", "space_group": "Cm", "property": "Bader charges", "method": {"name": "r²SCAN, with Bader's analysis of the density", "program": "our DFT code", "known_error": "In our tests on over 100 crystals, our DFT code's and VASP's mean charges of an element differed by 0.01 e in the median, and by about 0.3 e at most, in perchlorates, where our DFT code's match a calculation with all the electrons."}, "notes": ["Sites are numbered by element in the order of the structure's list, and are given only where an element's atoms differ by 0.05 e or more.", "A Bader charge is not an oxidation state: in a salt it's usually smaller, and in an alloy it also counts how the atoms share the space.", "Our own script averages the atoms' charges, and gives any maximum of the density on a bond between two like atoms of a non-metal or metalloid to those atoms.", "Electrons between the atoms, as in an electride, count as an atom's unless the density has a maximum there.", "The values leave out spin–orbit coupling."], "structure": {"cell": {"a": 8.944, "b": 2.734, "c": 4.672, "beta": 100.65}, "sites": [["Rh", "2a", 0, 0, 0], ["Rh", "2a", 0.2522, 0, 0.779], ["Pt", "2a", 0.4982, 0, 0.504], ["Zn", "2a", 0.7483, 0, 0.2689]], "relaxed_in": "r²SCAN", "starting_structure": "a calculated one from the Alexandria database"}, "values": {"mean_charges_e": {"Rh": -0.06, "Pt": -0.44, "Zn": 0.57}, "charges_of_unlike_sites_e": {"Rh1": -0.04, "Rh2": -0.09}, "mean_basin_volumes_Å3": {"Rh": 14.5, "Pt": 16.6, "Zn": 10.5}}, "ground_state": {"method": "r²SCAN", "program": "our DFT code", "energy_above_hull_meV_per_atom": 70, "magnetic_order": "none"}, "run_times": {"this_property": ["Our DFT code, r²SCAN single point with Bader charges (4 atoms, 3,960 k-points): 37 s on 16 vCPUs (Intel Xeon)."]}}